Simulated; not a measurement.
{"formula": "Na2SO4", "space_group": "Fddd", "property": "relaxed structure and ground state", "method": {"name": "revPBE", "program": "dft", "in_general": "The crystal is relaxed with density functional theory in a plane-wave PAW code, using revPBE, a GGA functional, with spin. DFT starts from a learned potential's guess (PET-MAD or PET-OMat) where that lies near the starting structure, and from the starting structure too where the guess goes far. A few collinear magnetic orders are tried wherever a moment survives, and the relaxation keeps the starting symmetry unless such an order lowers it. All this is at 0 K, for perfectly ordered crystals, without zero-point energy, spin–orbit coupling, a Hubbard U or long-range dispersion forces."}, "structure": {"origin_choice": 2, "cell": {"a": 6.05, "b": 10.195, "c": 12.704}, "sites": [["Na", "16f", 0.125, 0.4382, 0.125], ["S", "8a", 0.125, 0.125, 0.125], ["O", "32h", 0.0189, 0.288, 0.4419]], "relaxed_in": "revPBE", "starting_structure": "a measured one from the Crystallography Open Database", "before_relaxation": {"space_group": "Fddd", "origin_choice": 2, "cell": {"a": 5.868, "b": 9.829, "c": 12.302}, "sites": [["Na", "16f", 0.125, 0.4416, 0.125], ["S", "8a", 0.125, 0.125, 0.125], ["O", "32h", 0.0207, 0.2862, 0.4428]]}}, "values": {"volume_Å3_per_atom": 13.99, "density_g_per_cm3": 2.41, "formation_energy_eV_per_atom": -1.672, "band_gap_eV": 4.96, "least_direct_gap_eV": 4.96, "magnetic_order": "none"}, "measured": ["Measured at an unlisted temperature: a = 5.868 Å, b = 9.829 Å and c = 12.302 Å (Hawthorne and Ferguson, The Canadian Mineralogist 13, 181, 1975; COD 9004092). The relaxed volume is 10.4% larger. In the measured cell, the relaxed fractional coordinates put every atom within 0.04 Å of its measured place."], "notes_on_the_results": {"notes": ["Relaxed Na₂SO₄: space group Fddd, 14 atoms in the primitive cell, 13.99 Å³ per atom, 2.41 g/cm³", "Neighbours: Na has 6 O (2 at 2.42, 2 at 2.53 and 2 at 2.61 Å). S has 4 O at 1.51 Å. O has 1 S at 1.51 Å and 3 Na (1 at 2.42, 1 at 2.53 and 1 at 2.61 Å). The shortest Na–Na distance is 3.29 Å.", "Formation energy: −1.672 eV per atom, from bcc Na (space group Im-3m), orthorhombic S₈ (space group Fddd) and O₂ molecules.", "Magnetism: no moments survive from a start with parallel spins.", "Band gap (revPBE): 4.96 eV, direct, at Γ. The valence bands are as high at a point near k = (0.33, 0, 0), to within 0.01 eV. Here k is in the reciprocal axes of the conventional cell."]}, "run_times": {"this_calculation": ["revPBE single point, 2 runs (14 atoms): 3 s (180 k-points) and 5 s (63 k-points, spin-polarised) on 4 vCPUs (AMD EPYC).", "revPBE relaxation (14 atoms, 63 k-points, 9 steps): 13 s on 4 vCPUs (AMD EPYC).", "revPBE single point with band energies, 2 runs (14 atoms, 48 k-points): 3 s (bands at 14 k-points) and 5 s (bands at 58 k-points) on 4 vCPUs (AMD EPYC).", "Together these used 1.9 vCPU-minutes."]}}